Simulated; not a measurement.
{"formula": "Nb12MoO33", "space_group": "P1", "property": "relaxed structure and formation energy", "method": {"name": "r²SCAN", "program": "dft", "known_error": "On oxides and halides in our tests, it missed measured formation enthalpies by 0.07 eV per atom and volumes by 1% on average. Its competing phases and elements may have used any of our builds. Put on one zero, their energies agreed within 0.13 meV per atom in nine of ten, but about one magnetic run in fifty ended in another state."}, "notes": ["A learned potential took the relaxation's first steps, and DFT finished it. No distortion of lower symmetry was looked for, except any that an order of spins or orbitals brings, so the crystal may be unstable against one.", "The hull is built from a list of measured and predicted phases of these elements, in the same method. Most of those were relaxed by a learned potential and then loosely by DFT, which in a few left the potential's cell as it was.", "In our tests the cohesive energies of 22 transition metals missed by 0.4 eV per atom on average, and a compound carries its elements' errors in proportion.", "A label such as Nb1 counts that element's sites, in the structure's order.", "The formation energy is relative to bcc Nb, bcc Mo and O₂ molecules.", "Our list of phases has no other structure of this formula, so none was compared.", "The gap in r²SCAN is typically 20 to 30% too narrow, by our tests."], "values": {"formation_energy_eV_per_atom": -2.829, "energy_above_hull_meV_per_atom": 0, "cohesive_energy_eV_per_atom": 6.67, "band_gap_eV": 2.49, "gap_is_direct": false, "least_direct_gap_eV": 2.64, "density_g_per_cm3": 4.53, "volume_Å3_per_atom": 13.87, "magnetic_order": "none", "dimensions_of_bonding": 3, "is_polar": true, "nearest_neighbours_Å": {"Mo–O": 1.76, "Nb–O": 1.78}, "neighbours": {"Nb1, Nb2, Nb4, Nb9, Nb11 and Nb12": "6 O at 1.82 to 2.28 Å [NbO₆ octahedron, uneven bonds, angles 74 to 106°]", "Nb3, Nb6, Nb7 and Nb10": "6 O at 1.82 to 2.29 Å [NbO₆ octahedron, uneven bonds, angles 74 to 105°]", "Nb5 and Nb8": "6 O (5 at 1.78 to 2.01 and 1 at 2.32 Å) [NbO₆ octahedron, uneven bonds, angles 74 to 106°]", "Mo": "4 O (2 at 1.76 and 2 at 1.77 Å) [MoO₄ tetrahedron, angles 107 to 115°]", "O1, O6, O25 and O30": "2 Nb (1 at 1.78 to 1.82 and 1 at 2.05 to 2.11 Å) (172 to 177° apart)", "O2, O15, O16 and O29": "1 Mo at 1.76 to 1.77 Å and 1 Nb at 2.15 to 2.18 Å (Mo–O–Nb 136°)", "O3, O8, O9, O12, O14, O17, O19, O22, O23 and O28": "3 Nb (2 at 1.97 to 2.01 and 1 at 2.28 to 2.32 Å, the nearest two 147 to 149° apart)", "O4, O5, O7, O10, O11, O13, O18, O20, O21, O24, O26, O27, O31, O32 and O33": "2 Nb at 1.82 to 2.04 Å (169 to 180° apart)"}, "shortest_distances_of_other_pairs_Å": {"Nb–Nb": 3.38, "Nb–Mo": 3.63, "Mo–Mo": 3.82}, "lowest_mixture_of_other_formulas": [{"formula": "Nb2O5", "space_group": "C2/c", "share_of_atoms": 0.913, "formation_energy_eV_per_atom": -2.889, "structure_is_from": "the Materials Project"}, {"formula": "MoO3", "space_group": "P2_1/c", "share_of_atoms": 0.087, "formation_energy_eV_per_atom": -2.069, "structure_is_from": "the Materials Project"}], "energy_above_that_mixture_meV_per_atom": -11}, "structure": {"cell": {"a": 3.822, "b": 11.373, "c": 15.068, "alpha": 83.55, "beta": 82.77, "gamma": 80.34}, "sites": [["Nb", "1a", 0, 0, 0], ["Nb", "1a", 0.0145, 0.2375, 0.6678], ["Nb", "1a", 0.0901, 0.4723, 0.3324], ["Nb", "1a", 0.1669, 0.9077, 0.7603], ["Nb", "1a", 0.2147, 0.1429, 0.4242], ["Nb", "1a", 0.3398, 0.8138, 0.5188], ["Nb", "1a", 0.6001, 0.7538, 0.0548], ["Nb", "1a", 0.7091, 0.4247, 0.1494], ["Nb", "1a", 0.7624, 0.66, 0.8134], ["Nb", "1a", 0.8244, 0.0953, 0.2413], ["Nb", "1a", 0.9137, 0.3302, 0.9059], ["Nb", "1a", 0.9329, 0.5676, 0.5737], ["Mo", "1a", 0.2133, 0.7838, 0.2868], ["O", "1a", 0.0124, 0.5293, 0.4425], ["O", "1a", 0.0357, 0.6541, 0.2727], ["O", "1a", 0.0713, 0.8041, 0.0556], ["O", "1a", 0.0872, 0.9426, 0.883], ["O", "1a", 0.1118, 0.063, 0.7119], ["O", "1a", 0.1369, 0.1846, 0.5365], ["O", "1a", 0.1607, 0.3093, 0.3679], ["O", "1a", 0.186, 0.4379, 0.1839], ["O", "1a", 0.2427, 0.7079, 0.8065], ["O", "1a", 0.2588, 0.8481, 0.6356], ["O", "1a", 0.2863, 0.9663, 0.4627], ["O", "1a", 0.3126, 0.0914, 0.2777], ["O", "1a", 0.3799, 0.3329, 0.918], ["O", "1a", 0.417, 0.6125, 0.5575], ["O", "1a", 0.4318, 0.7525, 0.3849], ["O", "1a", 0.4981, 0.8151, 0.1888], ["O", "1a", 0.5147, 0.9551, 0.0162], ["O", "1a", 0.5484, 0.2347, 0.6557], ["O", "1a", 0.6109, 0.4762, 0.2959], ["O", "1a", 0.6429, 0.6013, 0.1109], ["O", "1a", 0.6713, 0.7195, 0.938], ["O", "1a", 0.6868, 0.8597, 0.7672], ["O", "1a", 0.7386, 0.1297, 0.3897], ["O", "1a", 0.7663, 0.2583, 0.2058], ["O", "1a", 0.7888, 0.383, 0.0371], ["O", "1a", 0.8172, 0.5047, 0.8618], ["O", "1a", 0.8427, 0.625, 0.6906], ["O", "1a", 0.8617, 0.7635, 0.518], ["O", "1a", 0.8921, 0.9135, 0.3009], ["O", "1a", 0.9134, 0.0383, 0.1312], ["O", "1a", 0.9413, 0.1583, 0.9605], ["O", "1a", 0.9638, 0.2838, 0.7869], ["O", "1a", 0.9897, 0.4093, 0.6131]], "relaxed_in": "r²SCAN", "before_relaxation": {"source": "a guess, made by putting other elements into another crystal's structure, and relaxing or resizing it with learned potentials", "space_group": "P1", "cell": {"a": 3.815, "b": 11.366, "c": 15.073, "alpha": 83.61, "beta": 82.76, "gamma": 80.42}, "sites": [["Nb", "1a", 0, 0, 0], ["Nb", "1a", 0.0075, 0.241, 0.6699], ["Nb", "1a", 0.0849, 0.4756, 0.3353], ["Nb", "1a", 0.1643, 0.9093, 0.7603], ["Nb", "1a", 0.2129, 0.1473, 0.4259], ["Nb", "1a", 0.3374, 0.8163, 0.52], ["Nb", "1a", 0.5975, 0.7551, 0.0583], ["Nb", "1a", 0.7061, 0.4242, 0.1523], ["Nb", "1a", 0.7566, 0.6618, 0.818], ["Nb", "1a", 0.8237, 0.0958, 0.243], ["Nb", "1a", 0.9126, 0.3304, 0.9087], ["Nb", "1a", 0.9275, 0.5713, 0.5783], ["Mo", "1a", 0.2111, 0.7856, 0.2893], ["O", "1a", 0.0085, 0.5297, 0.4453], ["O", "1a", 0.0314, 0.6564, 0.2747], ["O", "1a", 0.0685, 0.8059, 0.0586], ["O", "1a", 0.0856, 0.9427, 0.8852], ["O", "1a", 0.1091, 0.0649, 0.7141], ["O", "1a", 0.135, 0.1889, 0.5383], ["O", "1a", 0.1581, 0.3111, 0.3682], ["O", "1a", 0.1829, 0.4397, 0.1857], ["O", "1a", 0.2386, 0.7092, 0.8092], ["O", "1a", 0.2562, 0.8482, 0.638], ["O", "1a", 0.2811, 0.9687, 0.4659], ["O", "1a", 0.3107, 0.0918, 0.2801], ["O", "1a", 0.3761, 0.3365, 0.9199], ["O", "1a", 0.4133, 0.6144, 0.5596], ["O", "1a", 0.4299, 0.7536, 0.3873], ["O", "1a", 0.4962, 0.8177, 0.1914], ["O", "1a", 0.5123, 0.9568, 0.0188], ["O", "1a", 0.5444, 0.2348, 0.6582], ["O", "1a", 0.6064, 0.479, 0.2983], ["O", "1a", 0.6404, 0.6025, 0.1125], ["O", "1a", 0.6666, 0.7229, 0.9406], ["O", "1a", 0.6829, 0.8622, 0.7693], ["O", "1a", 0.7361, 0.1315, 0.3926], ["O", "1a", 0.7621, 0.2601, 0.2099], ["O", "1a", 0.7833, 0.3823, 0.0399], ["O", "1a", 0.8109, 0.5063, 0.8641], ["O", "1a", 0.8372, 0.6284, 0.6934], ["O", "1a", 0.8588, 0.7655, 0.52], ["O", "1a", 0.887, 0.9144, 0.3037], ["O", "1a", 0.9124, 0.0413, 0.1332], ["O", "1a", 0.9369, 0.1594, 0.9613], ["O", "1a", 0.9599, 0.2856, 0.7892], ["O", "1a", 0.9864, 0.4119, 0.617]]}}, "notes_on_the_results": {"notes": ["Through its 6 O, each Nb shares edges with 0 to 2 Nb, and corners with 4 to 6 Nb (Nb–O–Nb 147 to 180°) and 0 to 1 Mo. Through its 4 O, Mo shares corners with 4 Nb.", "The MoO₃ in the mixture lies 28 meV per atom below a measured form, which is in space group Pnma (COD 9014987).", "The relaxed crystal is itself among the listed phases, one built by analogy with a form of Nb₁₂WO₃₃.", "No moments survive from a start with parallel spins.", "The band gap is indirect, from the zone-boundary point k = (0.5, 0, 0) to Γ. The least direct gap lies at Γ. Here k is in the reciprocal axes of the conventional cell."]}, "run_times": {"relaxation_and_ground_state": ["The learned potential PET-MAD, first guess at the structure, which DFT may not use (46 atoms): 22 s on 4 vCPUs (AMD EPYC).", "r²SCAN single point (46 atoms, 16 k-points, spin-polarised): 35 s on 16 vCPUs (AMD EPYC).", "r²SCAN relaxation, 2 runs (46 atoms): 50 s (16 k-points, 12 steps) and 68 s (72 k-points, 2 steps) on 16 vCPUs (AMD EPYC).", "r²SCAN single point with band energies, 2 runs (46 atoms, 16 k-points): 25 s (bands at 38 k-points) and 72 s (bands at 71 k-points) on 16 vCPUs (AMD EPYC).", "Together these used 68 vCPU-minutes."]}}